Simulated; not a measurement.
{"formula": "La2Pd4Ge3Sb", "space_group": "P-4m2", "property": "plasma frequency and Fermi velocity", "method": {"name": "r²SCAN", "program": "The DFT code and BoltzTraP2 26.3.1", "known_error": "In our tests on 28 metals, its plasma frequencies missed the measured ones by 13% in the median and were mostly too high, most of all in the magnets Fe and FeSn, at 1.7 and 2.6 times the measured."}, "notes": ["BoltzTraP2 interpolated the bands from 1650 irreducible k-points. The sums over the Fermi surface are at 300 K, without spin–orbit coupling. The plasma frequency is Drude's, unscreened. All electrons are taken to have one mean free path λ, which isn't calculated. Correlations that make electrons heavier are left out."], "structure": {"cell": {"a": 4.436, "c": 10.359}, "sites": [["La", "2g", 0, 0.5, 0.2402], ["Pd", "1a", 0, 0, 0], ["Pd", "1b", 0.5, 0.5, 0], ["Pd", "2g", 0, 0.5, 0.6383], ["Ge", "1c", 0.5, 0.5, 0.5], ["Ge", "2g", 0, 0.5, 0.8776], ["Sb", "1d", 0, 0, 0.5]], "relaxed_in": "r²SCAN", "starting_structure": "a calculated one from the Alexandria database"}, "values": {"plasma_frequency_eV": 4.31, "rms_fermi_velocity_1e5_m_per_s": 5.11, "resistivity_times_mean_free_path_1e-16_ohm_m2": 14.1, "lowest_plasma_frequency_eV": 2.95, "highest_plasma_frequency_eV": 4.85, "resistivity_times_mean_free_path_along_best_axis_1e-16_ohm_m2": 11.5, "resistivity_times_mean_free_path_along_worst_axis_1e-16_ohm_m2": 26.3}, "ground_state": {"method": "r²SCAN", "program": "dft", "energy_above_hull_meV_per_atom": 51, "magnetic_order": "none"}, "notes_on_the_results": {"notes": ["The plasma frequency is 4.85 eV in the ab plane and 2.95 along c, with a root mean square of 4.31. On their own k-mesh, these sums have 0.56 states per eV and atom at the Fermi level.", "The resistivity times λ is 11.5 × 10⁻¹⁶ Ω m² in the ab plane and 26.3 along c, with a harmonic mean of 14.1."]}, "run_times": {"this_property": ["r²SCAN single point with band energies (10 atoms, 256 k-points, bands at 50 k-points): 31 s on 4 vCPUs (AMD EPYC).", "r²SCAN single point with band energies, 9 runs (10 atoms, 256 k-points): from 18 s (bands at 105 k-points) to 49 s (bands at 825 k-points) on 16 vCPUs, summing to 5.1 min.", "BoltzTraP2, band interpolation and Boltzmann transport, 5 runs (10 atoms, 6 bands): from 3 s (50 irreducible k-points) to 19 s (1,650 irreducible k-points) on 4 vCPUs (Intel Xeon), summing to 35 s.", "Together these used 86 vCPU-minutes."]}}